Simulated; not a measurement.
{"formula": "SrPt5Si2", "space_group": "Immm", "property": "relaxed structure and formation energy", "method": {"name": "r²SCAN", "program": "our DFT code", "known_error": "On alloys and other crystals with few anions or none in our tests, it missed measured formation enthalpies by 0.05 eV per atom and volumes by 1.5% on average. Its competing phases and elements may have used one too. Put on one zero, their energies agreed within 0.13 meV per atom in nine of ten, but about one magnetic run in fifty ended in another state."}, "notes": ["A learned potential took the relaxation's first steps, and DFT finished it. No distortion of lower symmetry was looked for, except any that an order of spins or orbitals brings, so the crystal may be unstable against one.", "The values with spin–orbit coupling rest on a further run, with no atom moved. All the others leave it out. In our tests on six compounds, our DFT code and VASP differed by 0.01 eV per atom on average in the coupling's effect on the formation energy.", "The hull is built from a list of measured and predicted phases of these elements, in the same method. Most of those were relaxed by a learned potential and then loosely by DFT, which in a few left the potential's cell as it was.", "In our tests the cohesive energies of 22 transition metals missed by 0.4 eV per atom on average, and a compound carries its elements' errors in proportion.", "The states at the Fermi level are averaged over about 0.1 eV.", "A label such as Pt1 counts that element's sites, in the structure's order.", "The formation energy is relative to fcc Sr (ferromagnetic in r²SCAN, unlike the real metal; the moments lower that metal by about 8 meV per Sr atom), fcc Pt and diamond Si.", "Our list of phases has no other structure of this formula, so none was compared."], "structure": {"cell": {"a": 3.939, "b": 7.023, "c": 9.865}, "sites": [["Sr", "2a", 0, 0, 0], ["Pt", "2d", 0.5, 0, 0.5], ["Pt", "8l", 0, 0.1972, 0.3466], ["Si", "4j", 0.5, 0, 0.2583]], "relaxed_in": "r²SCAN", "before_relaxation": {"source": "a calculated one from the Alexandria database", "space_group": "Immm", "cell": {"a": 3.971, "b": 7.048, "c": 9.954}, "sites": [["Sr", "2a", 0, 0, 0], ["Pt", "2d", 0.5, 0, 0.5], ["Pt", "8l", 0, 0.1981, 0.3476], ["Si", "4j", 0.5, 0, 0.2586]]}}, "values": {"formation_energy_eV_per_atom": -0.874, "energy_above_hull_meV_per_atom": 4, "cohesive_energy_eV_per_atom": 5.82, "band_gap_eV": 0.0, "states_at_fermi_level_per_eV_per_atom": 0.31, "unenhanced_sommerfeld_coefficient_mJ_per_K2_per_mol_of_atoms": 0.73, "density_g_per_cm3": 13.62, "volume_Å3_per_atom": 17.05, "magnetic_order": "none", "formation_energy_with_spin_orbit_eV_per_atom": -0.843, "band_gap_with_spin_orbit_eV": 0.0, "states_at_fermi_level_with_spin_orbit_per_eV_per_atom": 0.31, "dimensions_of_bonding": 3, "is_polar": false, "nearest_neighbours_Å": {"Pt–Si": 2.37, "Sr–Si": 3.22}, "neighbours": {"Sr": "4 Si at 3.22 Å and 10 Pt (8 at 3.27 and 2 at 3.51 Å)", "Pt1": "2 Si at 2.38 Å (180° apart), 8 Pt at 2.84 Å and 2 Sr at 3.51 Å", "Pt2": "3 Si (1 at 2.37 and 2 at 2.56 Å), 6 Pt (1 at 2.77, 4 at 2.84 and 1 at 3.03 Å) and 2 Sr at 3.27 Å", "Si": "7 Pt (2 at 2.37, 1 at 2.38 and 4 at 2.56 Å) and 2 Sr at 3.22 Å"}, "shortest_distances_of_other_pairs_Å": {"Sr–Sr": 3.94, "Si–Si": 3.94}, "lowest_mixture_of_other_formulas": [{"formula": "Pt2Si", "space_group": "I4/mmm", "share_of_atoms": 0.5, "formation_energy_eV_per_atom": -0.769, "structure_is_from": "the Materials Project"}, {"formula": "Sr3Pt7Si2", "space_group": "R-3m", "share_of_atoms": 0.5, "formation_energy_eV_per_atom": -0.987, "structure_is_by_analogy": true}], "energy_above_that_mixture_meV_per_atom": 4}, "notes_on_the_results": {"notes": ["The relaxed crystal is itself among the listed phases, one from Alexandria.", "No lower state came from starting with parallel spins."]}, "run_times": {"relaxation_and_ground_state": ["The learned potential PET-MAD, first guess at the structure, which DFT may not use (8 atoms): 14 s on 4 vCPUs (Intel Xeon).", "Our DFT code, r²SCAN single point, 4 runs (8 atoms): from 6 s (288 k-points, light settings) to 29 s (288 k-points, spin-polarised, light settings) on 4 vCPUs, summing to 57 s.", "Our DFT code, r²SCAN single point (8 atoms, 288 k-points, spin-polarised, light settings): 5 s on 16 vCPUs (AMD EPYC).", "Our DFT code, r²SCAN relaxation, 2 runs (8 atoms): 25 s (288 k-points, 6 steps) and 33 s (640 k-points, 5 steps) on 4 vCPUs (Intel Xeon).", "Our DFT code, r²SCAN single point with band energies (8 atoms, 320 k-points, bands at 286 k-points): 2.2 min on 4 vCPUs (AMD EPYC 7R43).", "Our DFT code, r²SCAN single point with density of states (8 atoms, 135 k-points, 1,080-point k-mesh for the density of states): 29 s on 4 vCPUs (Intel Xeon Platinum 8488C).", "Our DFT code, r²SCAN+SOC single point with density of states (8 atoms, 135 k-points, 1,080-point k-mesh for the density of states): 39 s on 4 vCPUs (AMD EPYC 9R45).", "Together these used 23 vCPU-minutes."]}}